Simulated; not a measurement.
{"material": "amorphous Hf₈₃Si₁₇ oxide", "family": "amorphous high-κ oxides", "design": {"base": "Hf", "second": "Si", "second_percent": 17, "third": null, "third_percent": 0, "fourth": null, "fourth_percent": 0, "nitrogen": 0}, "nominal_atomic_percent": {"Hf": 27.67, "O": 66.67, "Si": 5.67}, "method": "The learned potential PET-MAD-S 1.6 cooled 6 melts of about 101 atoms (starting temperature 4300 to 4500 K) at 94 to 99 K/ps, with its pressure corrected to DFT's, to 45% of their starting temperature, and then to 300 K in a few ps. r²SCAN+rVV10 then relaxed each glass's atoms and volume at 0 K. Springs kept the hot anions from pairing. So fast a quench leaves more disorder than a real glass has, and the composition may really crystallise or unmix. VASP then calculated the cells in r²SCAN+rVV10 at one k-point, without spin. A cell counts as relaxed if no force is over 0.15 eV/Å. A learned potential proposes how the ions follow a strain or a field, and directions in which it slides are pinned. That can leave one cell's modulus a fifth too high. The moduli are Voigt's averages, an upper bound. Neighbours are counted within 1.32 times the cation's usual distance to its three nearest anions, and their means are over the cations. The mean bond length averages each kind of bond's median. The formation energy is from the elements' crystals and molecules, whose runs had their own cutoff and k-meshes, with no correction. The electrons' responses are plain r²SCAN's. The spectrum is of independent electrons on a finer mesh, with the empty bands raised by HSE06's shift. Tauc's line is fitted where α is 30,000 to 200,000 per cm, and no gap is given where it ends well below the cells' lowest transitions. The index is at 633 nm, from ε∞ in a finite field, with that spectrum's dispersion.", "check_against_measurements": {"summary": "Against measurements on dense films and bulk glasses of oxides and oxynitrides, this method's mean error, and its root-mean-square error in a change, were: density 1% low and 5% (45 cases); Young's modulus 18% low and 21% (29 cases); index 1% high and 3% (34 cases); dielectric constant κ 3% low and 37% (76 cases); Tauc gap 13% low and 23% (31 cases, and 1 with no value). Over amorphous materials of all sorts, they were 1% high and 2% for 50 bond lengths, and 1% high and 13% for 53 coordination numbers. No formation energy or thermal conductivity was compared.", "properties": {"density": {"bar": "met", "least_change_taken_as_resolved": "12%"}, "Young's modulus": {"bar": "missed, with an error in a change of 21% (23% among films), against a bar of 11% and 64% for predicting no change", "least_change_taken_as_resolved": "26%"}, "refractive index": {"bar": "missed, with an error in a change of 4.1% among films, against a bar of 3.5% and 19% for predicting no change", "least_change_taken_as_resolved": "7%"}, "dielectric constant κ": {"bar": "missed, with an error in a change of 37% (45% among films), against a bar of 15% and 90% for predicting no change", "least_change_taken_as_resolved": "57%"}, "Tauc gap": {"bar": "missed, with an error in a change of 23%, against a bar of 9% and 39% for predicting no change", "least_change_taken_as_resolved": "26%"}, "mean bond length": {"bar": "missed, with an error in a change of 2.7% among films, against a bar of 2% and 22% for predicting no change", "least_change_taken_as_resolved": "4%"}, "mean coordination number": {"bar": "missed, with an error in a change of 13% (15% among films), against a bar of 10% and 69% for predicting no change", "least_change_taken_as_resolved": "17%"}}}, "density_g_per_cm3": {"mean": 8.315, "standard_error": 0.1, "cells": 6}, "youngs_modulus_gpa": {"mean": 133.005, "standard_error": 6.232, "cells": 6}, "refractive_index": {"mean": 2.006, "standard_error": 0.013, "cells": 4}, "static_dielectric_constant": {"mean": 16.151, "standard_error": 0.874, "cells": 4}, "tauc_gap_ev": {"mean": 5.569, "standard_error": 0.138, "cells": 4}, "mean_coordination": {"mean": 5.931, "standard_error": 0.078, "cells": 6}, "mean_bond_length_angstrom": {"mean": 2.051, "standard_error": 0.005, "cells": 6}, "formation_energy_ev_per_atom": {"mean": -3.586, "standard_error": 0.01, "cells": 6}, "reuss_lower_bound_on_youngs_modulus_gpa": 107.359, "neighbours": {"Hf": {"O": {"number": 6.315, "median_distance_angstrom": 2.105}}, "O": {"Hf": {"number": 2.626, "median_distance_angstrom": 2.105}, "Si": {"number": 0.339, "median_distance_angstrom": 1.63}}, "Si": {"O": {"number": 4.029, "median_distance_angstrom": 1.63}}}, "spectrum": {"note": "Near and below the gap it includes the defect states that so fast a quench leaves.", "photon_energy_ev": [4.6, 5.1, 5.6, 6.1, 6.6, 7.1, 7.6, 8.1, 8.6], "epsilon_2": [0.0, 0.0, 0.042, 0.333, 1.124, 2.374, 3.719, 4.571, 4.781]}, "notes_on_the_results": {"remarks": ["HSE06's highest filled and lowest empty levels at Γ, which may be a defect's, lie 5.35, 5.37, 5.92, 5.43 eV apart in the cells. It puts the six levels on each side of the gap 1.13 eV further apart, on average, than r²SCAN does.", "Tauc's line is fitted to the cells' mean r²SCAN spectrum of independent electrons, raised by that much, where α is 30,000 to 200,000 cm⁻¹. α first reaches 10,000 cm⁻¹ at 5.70 eV and 100,000 cm⁻¹ at 6.45 eV.", "The cells' own indices are 2.022, 1.968, 2.005, 2.027, and those cells' mean density is 8.311 g/cm³."]}, "run_times": ["melt and quench on the learned potential PET-MAD-S 1.6 (with VASP's single points, to correct its pressure), 6 runs (99 to 102 atoms): 6,690 to 7,030 s each on 4 vCPUs (AMD EPYC).", "r²SCAN+rVV10 relaxation in VASP, 6 runs (99 to 102 atoms): 261 to 486 s each on 16 vCPUs (AMD EPYC, Intel Xeon).", "r²SCAN response to a field in VASP, 4 runs (99 to 102 atoms): 1,370 to 1,808 s each on 16 vCPUs (AMD EPYC).", "r²SCAN+rVV10 force constants in VASP, 4 runs (99 to 102 atoms): 556 to 794 s each on 16 vCPUs (AMD EPYC, Intel Xeon).", "r²SCAN+rVV10 elastic constants in VASP, 6 runs (99 to 102 atoms): 834 to 1,689 s each on 16 vCPUs (AMD EPYC, Intel Xeon).", "HSE06 levels in VASP, 4 runs (99 to 102 atoms): 196 to 325 s each on 16 vCPUs (AMD EPYC, Intel Xeon).", "r²SCAN optical spectrum in VASP, 4 runs (99 to 102 atoms): 475 to 932 s each on 16 vCPUs (AMD EPYC, Intel Xeon)."]}